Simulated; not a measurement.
{"formula": "Ba8AgGe2", "space_group": "C2/m", "property": "electric field gradients and quadrupole couplings", "method": {"name": "r²SCAN", "program": "dft", "known_error": "These runs use the DFT code's usual PAW data, as the ground state did."}, "notes": ["The gradients are for atoms at rest. Vzz is the tensor's principal value of largest size. A coupling is the size of eQVzz/h, for the isotope's tabulated quadrupole moment Q (Stone, IAEA, INDC(NDS)-0833, 2021). A site's number counts its element's sites in the structure's order.", "The gradients are those of the magnetic state, whose order, uneven filling of the orbitals or slight distortion can give a site a gradient or an asymmetry that the structure's symmetry forbids. Where it makes a site's atoms differ, the largest is given. An NQR line leaves out the hyperfine field of that order, which would split it.", "The remaining notes are on the crystal's structure and ground state.", "r²SCAN can give a metal moments that are too large, or that the real one lacks, and can choose the wrong order."], "caution": "Some of these results are doubtful; see the notes after them.", "structure": {"cell": {"a": 23.054, "b": 5.445, "c": 7.95, "beta": 103.91}, "sites": [["Ba", "4i", 0.0926, 0, 0.4483], ["Ba", "4i", 0.1748, 0, 0.9797], ["Ba", "4i", 0.2858, 0, 0.6577], ["Ba", "4i", 0.4521, 0, 0.1873], ["Ag", "2a", 0, 0, 0], ["Ge", "4i", 0.3135, 0, 0.2695]], "relaxed_in": "r²SCAN", "starting_structure": "a calculated one from the Alexandria database"}, "values": {"sites": {"Ba1": {"Vzz_1e21_V_per_m2": 6.6, "asymmetry": 0.93, "Vzz_axis": "at 76° to its shortest bond (to Ag)", "isotope": "137Ba", "quadrupole_coupling_size_MHz": 37.6, "highest_NQR_line_MHz": 21.3}, "Ba2": {"Vzz_1e21_V_per_m2": 1.13, "asymmetry": 0.66, "Vzz_axis": "at 83° to its shortest bond (to Ge)", "isotope": "137Ba", "quadrupole_coupling_size_MHz": 6.44, "highest_NQR_line_MHz": 3.44}, "Ba3": {"Vzz_1e21_V_per_m2": -6.93, "asymmetry": 0.67, "Vzz_axis": "at 42° to its shortest bond (to Ge)", "isotope": "137Ba", "quadrupole_coupling_size_MHz": 39.6, "highest_NQR_line_MHz": 21.2}, "Ba4": {"Vzz_1e21_V_per_m2": -3.64, "asymmetry": 0.36, "Vzz_axis": "towards a neighbouring Ge", "isotope": "137Ba", "quadrupole_coupling_size_MHz": 20.8, "highest_NQR_line_MHz": 10.6}, "Ag": {"Vzz_1e21_V_per_m2": 10.1, "asymmetry": 0.42}, "Ge": {"Vzz_1e21_V_per_m2": 2.09, "asymmetry": 0.02, "isotope": "73Ge", "quadrupole_coupling_size_MHz": 9.91, "highest_NQR_line_MHz": 1.65}}}, "ground_state": {"method": "r²SCAN", "program": "dft", "energy_above_hull_meV_per_atom": null, "magnetic_order": "ferromagnetic", "kind_of_order_is_decided_in_this_method": false}, "notes_on_the_results": {"notes": ["At Ag and Ge, a coarser mesh of k-points may change the gradient by up to a quarter, or by 0.04 × 10²¹ V/m² where it is small.", "Where the asymmetry is near 1, Vzz's sign and axis say little.", "The remaining notes are on the crystal's structure and ground state.", "The magnetic order is undecided, since a rougher run with opposed spins, which are slight within the atomic spheres, ended near or below parallel spins and wasn't followed up.", "We don't give the energy above the hull, which is in doubt."]}, "run_times": {"this_property": ["r²SCAN single point with electric field gradients (11 atoms, 392 k-points, spin-polarised): 2.7 min on 16 vCPUs (Intel Xeon).", "r²SCAN single point with electric field gradients on a coarser k-mesh as a check (11 atoms, 200 k-points, spin-polarised): 76 s on 16 vCPUs (Intel Xeon).", "Together these used 64 vCPU-minutes."]}}